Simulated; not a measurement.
{"formula": "Sr2ScSbO6", "space_group": "C2/m", "property": "electric field gradients and quadrupole couplings", "method": {"name": "r²SCAN", "program": "dft", "known_error": "In our tests on 74 crystals, 83 quadrupole couplings of various elements lay typically 10% from the measured ones, and within 25% four times in five, though small ones can be far off."}, "notes": ["The gradients are for atoms at rest. Vzz is the tensor's principal value of largest size. A coupling is the size of eQVzz/h, for the isotope's tabulated quadrupole moment Q (Stone, IAEA, INDC(NDS)-0833, 2021). A site's number counts its element's sites in the structure's order.", "Spin–orbit coupling is left out, which can move the gradients at and beside Sb. In our tests it moved some heavy elements' by next to nothing, and Bi's in Bi₂Se₃ by over half.", "The remaining notes are on the crystal's structure and ground state.", "The gap in r²SCAN is typically 20 to 30% too narrow, by our tests."], "caution": "Some of these results are doubtful; see the notes after them.", "structure": {"cell": {"a": 9.837, "b": 5.686, "c": 5.719, "beta": 125.42}, "sites": [["Sr", "4i", 0.2495, 0, 0.7449], ["Sc", "2a", 0, 0, 0], ["Sb", "2d", 0, 0.5, 0.5], ["O", "4i", 0.2569, 0, 0.1962], ["O", "8j", 0.0323, 0.2556, 0.2897]], "relaxed_in": "r²SCAN", "starting_structure": "a calculated one from the Open Quantum Materials Database"}, "values": {"sites": {"Sr": {"Vzz_1e21_V_per_m2": -3.11, "asymmetry": 0.46, "isotope": "87Sr", "quadrupole_coupling_size_MHz": 23.0, "highest_NQR_line_MHz": 3.76}, "Sc": {"Vzz_1e21_V_per_m2": 0.37, "asymmetry": 0.92, "isotope": "45Sc", "quadrupole_coupling_size_MHz": 1.98, "highest_NQR_line_MHz": 0.385}, "Sb": {"Vzz_1e21_V_per_m2": 0.57, "asymmetry": 0.59, "Vzz_axis": "along b", "isotope": "121Sb", "quadrupole_coupling_size_MHz": 7.5, "highest_NQR_line_MHz": 2.12}, "O1": {"Vzz_1e21_V_per_m2": 7.29, "asymmetry": 0.16, "isotope": "17O", "quadrupole_coupling_size_MHz": 4.51, "highest_NQR_line_MHz": 1.35}, "O2": {"Vzz_1e21_V_per_m2": 7.09, "asymmetry": 0.04, "isotope": "17O", "quadrupole_coupling_size_MHz": 4.39, "highest_NQR_line_MHz": 1.32}}}, "ground_state": {"method": "r²SCAN", "program": "dft", "energy_above_hull_meV_per_atom": 0, "magnetic_order": "none"}, "notes_on_the_results": {"notes": ["By Löwdin's projections, Sb's p orbital along the axis of Vzz holds 0.60 electrons, and the two across it 0.60 each on average. These counts move charge from anions to cations, so they compare only between sites with like neighbours, and to about 0.03 electron. In our tests an imbalance of under 0.2 electron followed the gradient poorly.", "Where the asymmetry is near 1, Vzz's sign and axis say little."]}, "run_times": {"this_property": ["r²SCAN single point with electric field gradients (10 atoms, 300 k-points): 15 s on 4 vCPUs (AMD EPYC).", "r²SCAN single point (10 atoms, 300 k-points): 21 s on 4 vCPUs (AMD EPYC).", "Together these used 2.4 vCPU-minutes."]}}